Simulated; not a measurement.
{"formula": "CeMg2", "space_group": "Fd-3m", "property": "electric field gradients and quadrupole couplings", "method": {"name": "r²SCAN", "program": "dft", "known_error": "In our tests on 74 crystals, none a known magnet or with a U, 83 quadrupole couplings lay typically 10% from the measured ones, but small ones can be far off, and in four salts with nearly degenerate d orbitals Fe's Mössbauer splittings were mostly 1.6 to 3 times too large."}, "notes": ["The gradients are for atoms at rest. Vzz is the tensor's principal value of largest size. A coupling is the size of eQVzz/h, for the isotope's tabulated quadrupole moment Q (Stone, IAEA, INDC(NDS)-0833, 2021).", "Spin–orbit coupling is left out, which can move the gradients at and beside Ce. In our tests it moved some heavy elements' by next to nothing, and Bi's in Bi₂Se₃ by over half.", "The remaining notes are on the crystal's structure and ground state.", "r²SCAN leaves the 4f electron of trivalent Ce at the Fermi level, which can make an insulator a metal. A partly filled 4f shell has several states in r²SCAN, and a calculation can end in one that is up to 0.1 eV per atom above the lowest.", "r²SCAN can give a metal moments that are too large, or that the real one lacks, and can choose the wrong order."], "caution": "The crystal's structure or ground state is in some doubt; see the notes after the results.", "structure": {"origin_choice": 2, "cell": {"a": 8.722}, "sites": [["Ce", "8a", 0.125, 0.125, 0.125], ["Mg", "16d", 0.5, 0.5, 0.5]], "relaxed_in": "r²SCAN", "starting_structure": "a calculated one from the Materials Project"}, "values": {"sites": {"Ce": {"Vzz_1e21_V_per_m2": null}, "Mg": {"Vzz_1e21_V_per_m2": 0.73, "asymmetry": 0.16, "Vzz_axis": "along ⟨111⟩", "isotope": "25Mg", "quadrupole_coupling_size_MHz": 3.51, "highest_NQR_line_MHz": 1.05}}}, "ground_state": {"method": "r²SCAN", "program": "dft", "energy_above_hull_meV_per_atom": 20, "magnetic_order": "antiferromagnetic", "kind_of_order_is_decided_in_this_method": false}, "notes_on_the_results": {"notes": ["In 10²¹ V/m², Vzz comes out as +1.08 (asymmetry 0.46) at Ce. That isn't given as a value, since the f shell may be partly filled, and this calculation can't be relied on for which of its orbitals are filled.", "The gradients are those of the magnetic state, whose order, uneven filling of the orbitals or slight distortion can give a site a gradient or an asymmetry that the structure's symmetry forbids. Where it makes a site's atoms differ, the largest is given. Vzz runs from +0.68 to +0.73 at Mg. An NQR line leaves out the hyperfine field of that order, which would split it.", "The remaining notes are on the crystal's structure and ground state.", "The magnetic order is undecided, since the states that were compared may fill their orbitals differently.", "In its magnetic order, a distortion strains the crystal by up to 0.3% and shifts atoms by up to 0.01 Å, which is averaged out in the structure that is given."]}, "run_times": {"this_property": ["r²SCAN single point with electric field gradients, 2 runs (12 atoms, spin-polarised): 82 s (280 k-points) and 4.0 min (576 k-points) on 16 vCPUs (AMD EPYC)."]}}